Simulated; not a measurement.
{"formula": "Zr5Ge3", "space_group": "P6_3/mcm", "property": "relaxed structure and formation energy", "method": {"name": "r²SCAN", "program": "dft", "known_error": "On alloys and other crystals with few anions or none in our tests, it missed measured formation enthalpies by 0.05 eV per atom and volumes by 1.5% on average."}, "notes": ["A learned potential took the relaxation's first steps, and DFT finished it. No distortion of lower symmetry was looked for, except any that an order of spins or orbitals brings, so the crystal may be unstable against one.", "The hull is built from a list of measured and predicted phases of these elements, in the same method. Most of those were relaxed by a learned potential and then loosely by DFT, which in a few left the potential's cell as it was.", "In our tests the cohesive energies of 22 transition metals missed by 0.4 eV per atom on average, and a compound carries its elements' errors in proportion.", "The states at the Fermi level are averaged over about 0.1 eV.", "A label such as Zr1 counts that element's sites, in the structure's order.", "The formation energy is relative to ω-Zr (lower in r²SCAN than its usual form) and diamond Ge.", "Our list of phases has no other structure of this formula, so none was compared."], "values": {"formation_energy_eV_per_atom": -0.874, "energy_above_hull_meV_per_atom": 0, "cohesive_energy_eV_per_atom": 5.89, "band_gap_eV": 0.0, "states_at_fermi_level_per_eV_per_atom": 0.42, "unenhanced_sommerfeld_coefficient_mJ_per_K2_per_mol_of_atoms": 0.98, "density_g_per_cm3": 7.04, "volume_Å3_per_atom": 19.86, "magnetic_order": "none", "dimensions_of_bonding": 3, "is_polar": false, "nearest_neighbours_Å": {"Zr–Ge": 2.76, "Zr–Zr": 2.81}, "neighbours": {"Zr1": "8 Zr (2 at 2.81 and 6 at 3.37 Å) and 6 Ge at 2.87 Å", "Zr2": "5 Ge (2 at 2.76, 1 at 2.90 and 2 at 3.01 Å) and 10 Zr (4 at 3.37, 4 at 3.48 and 2 at 3.56 Å)", "Ge": "9 Zr at 2.76 to 3.01 Å"}, "shortest_distances_of_other_pairs_Å": {"Ge–Ge": 3.35}, "lowest_mixture_of_other_formulas": [{"formula": "Zr3Ge2", "space_group": "P4/mbm", "share_of_atoms": 0.625, "formation_energy_eV_per_atom": -0.894, "structure_is_by_analogy": true}, {"formula": "Zr2Ge", "space_group": "I4/mcm", "share_of_atoms": 0.375, "formation_energy_eV_per_atom": -0.806, "structure_is_by_analogy": true}], "energy_above_that_mixture_meV_per_atom": -12}, "measured": ["The measured melting point is about 2600 K, from an assessed phase diagram (assessed by the Alloy Phase Diagram Program).", "Measured: band gap 0 eV (metallic, no gap).", "Measured: density 7.29 g/cm³ (Mn5Si3 type, x-ray density)."], "structure": {"cell": {"a": 8.085, "c": 5.613}, "sites": [["Zr", "4d", "1/3", "2/3", 0], ["Zr", "6g", 0.2541, 0, 0.25], ["Ge", "6g", 0.6126, 0, 0.25]], "relaxed_in": "r²SCAN", "before_relaxation": {"source": "a calculated one from the Materials Project", "space_group": "P6_3/mcm", "cell": {"a": 8.077, "c": 5.62}, "sites": [["Zr", "4d", "1/3", "2/3", 0], ["Zr", "6g", 0.2541, 0, 0.25], ["Ge", "6g", 0.6119, 0, 0.25]]}}, "notes_on_the_results": {"notes": ["The relaxed crystal is itself among the listed phases, one from the Materials Project, and the Materials Project or the COD lists a sample in its space group.", "No lower state came from starting with parallel spins."]}, "run_times": {"relaxation_and_ground_state": ["r²SCAN single point, 5 runs (16 atoms): from 9 s (175 k-points, light settings) to 2.1 min (175 k-points, spin-polarised, light settings) on 4 vCPUs, summing to 4.0 min.", "r²SCAN relaxation (16 atoms, 175 k-points, 5 steps): 18 s on 16 vCPUs (AMD EPYC).", "r²SCAN single point with band energies (16 atoms, 175 k-points, bands at 78 k-points): 14 s on 16 vCPUs (AMD EPYC).", "Together these used 25 vCPU-minutes."]}}